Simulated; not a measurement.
{"formula": "ZnGaAlTe3Se", "space_group": "P1", "property": "refractive index and optical absorption", "method": {"name": "r²SCAN+rVV10 by independent particles, moved to HSE06's gap, without excitons, local fields, phonons or spin–orbit coupling", "program": "dft", "known_error": "In our tests on 54 crystals with direct gaps over 1.2 eV, it missed the refractive index measured below the gap by 3% on average, while Abbe numbers were about a quarter too high, and absorption near the edge was often only half the measured."}, "notes": ["If p, d or f levels of Te form a band edge, spin–orbit coupling mixes them, which can brighten a weak or forbidden transition, though not one that parity forbids, and can shrink the spread between polarisations.", "The onsets share the error of HSE06's gap. In our tests on 150 semiconductors to which it gave 1 to 4 eV, HSE06 missed the measured gap by 0.3 eV on average, and was up to about 1 eV too narrow in ionic ones.", "Coordinates of k are in the reciprocal axes of the conventional cell.", "The remaining notes are on the crystal's structure and ground state.", "The gap in r²SCAN+rVV10 is typically 20 to 30% too narrow, by our tests.", "With spin–orbit coupling a gap in r²SCAN+rVV10 is usually too narrow, so it needn't be nearer the real one than the gap without."], "caution": "Some of these results are doubtful; see the notes after them.", "structure": {"cell": {"a": 5.88, "b": 5.888, "c": 7.097, "alpha": 114.34, "beta": 113.47, "gamma": 90.9}, "sites": [["Zn", "1a", 0, 0, 0], ["Ga", "1a", 0.7545, 0.2795, 0.5137], ["Al", "1a", 0.5208, 0.5218, 0.9972], ["Te", "1a", 0.1401, 0.1224, 0.7361], ["Te", "1a", 0.3795, 0.8783, 0.2717], ["Te", "1a", 0.9107, 0.4169, 0.2707], ["Se", "1a", 0.6247, 0.6392, 0.7482]], "relaxed_in": "r²SCAN+rVV10", "starting_structure": "a calculated one from the Open Quantum Materials Database"}, "values": {"refractive_index_at_long_wavelengths": 2.77, "electronic_permittivity": 7.66, "refractive_index_at_589_nm": 3.08, "refractive_index_at_589_nm_by_polarisation": {"at 50° from b": 3.0, "at 43° from c": 3.1, "at 46° from b": 3.15}, "birefringence_at_long_wavelengths": 0.062, "birefringence_at_589_nm": 0.142, "abbe_number": null, "onset_of_direct_absorption_at_1_per_μm_eV": 2.54, "onset_above_band_gap_eV": 0.4, "onset_of_direct_absorption_at_10_per_μm_eV": 2.85, "direct_absorption_at_589_nm_per_μm": 0, "efficiency_of_an_ideal_solar_cell_0.5_μm_thick_by_direct_absorption_percent": 9.7}, "ground_state": {"method": "r²SCAN+rVV10", "program": "dft", "energy_above_hull_meV_per_atom": 27, "magnetic_order": "none"}, "notes_on_the_results": {"notes": ["Every transition is moved up by 0.42 eV, which makes the least direct gap 2.45 eV, as in HSE06. The band gap in HSE06 is 2.14 eV, and without phonons nothing is absorbed between the two.", "The transition across r²SCAN+rVV10's least direct gap, at the zone-boundary point k = (0.5, −0.5, 0), is weak: its Kane energy 2|p|²/m is 0.21 eV, as a mean over polarisations. The first transition at that point whose mean Kane energy is 1 eV or more lies 0.52 eV higher.", "Some polarisation reaches 1 per μm at 2.50 eV, and at 2.74 eV all of them do, a spread of 0.23 eV. The first polarisation lies at 34° from b and the last at 49° from b, 82° apart.", "Up to 9 eV, the mean ε₂, smoothed, has a peak of 14 at 5.3 eV.", "The mean index rises by 0.4117 from 656 to 486 nm, for an Abbe number of 5.1, which doesn't count, since the crystal absorbs at or near those wavelengths.", "Sunlight (AM1.5G) offers 11.6 mA/cm² above the band gap of 2.14 eV, of which a film 500 nm thick on a mirror, with no reflection at its front, absorbs 5.7 by direct transitions. With only the radiative loss of a perfect absorber with that gap, a film's efficiency would be 9.7%. With so indirect a gap a real film also absorbs with a phonon's help, as silicon does, and could be far more efficient.", "Spin–orbit coupling, which is left out, narrows the least direct gap by 0.25 eV, and may move the onsets by as much."]}, "run_times": {"this_property": ["HSE06 single point with band energies (7 atoms, 4×4×4 k-mesh, bands at 2 k-points): 31 s on 16 vCPUs (AMD EPYC).", "r²SCAN+rVV10 single point with independent-particle optics, 2 runs (7 atoms, 100 k-points): 49 s (1 k-point for the optics, 14 empty bands) and 11 min (37 empty bands) on 4 vCPUs (AMD EPYC).", "Together these used 54 vCPU-minutes."]}}